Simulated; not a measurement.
{"series": "The resistance of grain boundaries in Rh (fcc): symmetric tilt about [-111]", "what_changes": "the tilt angle, which is 0° on (110). A member keeps its usual name, which may be another description of the same boundary.", "about": "These values are gathered from the members' own records, and the series may have further members that aren't given here. A pair of members is compared in the methods that have both. The methods disagree on it if two put it in opposite orders, each by more than any stated margin, and it's otherwise too close to tell if one is within that margin. Signs are counted likewise. A percentage is null where the mean size is within the margin. Agreement between methods doesn't show that they're right.", "quantities": [{"quantity": "the specific resistance at 300 K, in fΩ m²", "methods_and_checks": ["Landauer transmission from plane-wave DFT, in r²SCAN, PBEsol and LAK (the meta-GGA of Lebeda, Aschebrock and Kümmel), across one flat, ordered boundary that r²SCAN relaxed from potentials' proposals. The resistance leaves out the perfect crystals' ballistic one. This method missed its lab check. As a share of what measured polycrystals show for each boundary crossed, which is itself uncertain by up to twofold, the median resistance of clean coincidence boundaries was about 90% in Al, 20% in Cu and 20% in Ni. Against less certain measurements it was about 50% in Au and 80% in Mo. Aluminium's coherent twin resisted 9 times as much as in its one measurement, in each of two programs. Earlier studies by this method missed too, as real boundaries in bulk metals resisted more than the calculated ones."], "members": [{"member": "Σ57 (871)[-111] symmetric tilt boundary, at 13.2°", "note": "Few or none of the search's random starts led straight to this form, so a lower one may well exist. In the transmission's longer slab r²SCAN leaves a force of 0.10 eV/Å on a relaxed atom.", "r²SCAN": 0.245, "PBEsol": 0.249, "LAK": 0.239}, {"member": "Σ43 (761)[-111] symmetric tilt boundary, at 15.2°", "note": "A lower candidate was set aside, since its grains had distorted to their middles or its relaxation hadn't ended. The bicrystal in which it was searched was distorted even in its grains' middles, so thicker grains may have another form.", "r²SCAN": 0.277, "PBEsol": 0.282, "LAK": 0.269}, {"member": "Σ31 (651)[-111] symmetric tilt boundary, at 17.9°", "note": "In the transmission's longer slab r²SCAN leaves a force of 0.10 eV/Å on a relaxed atom.", "r²SCAN": 0.33, "PBEsol": 0.336, "LAK": 0.321}, {"member": "Σ21 (541)[-111] symmetric tilt boundary, at 21.8°", "note": "Few or none of the search's random starts led straight to this form, so a lower one may well exist.", "r²SCAN": 0.307, "PBEsol": 0.314, "LAK": 0.298}, {"member": "Σ67 (972)[-111] symmetric tilt boundary, at 24.4°", "note": "In the transmission's longer slab r²SCAN leaves a force of 0.10 eV/Å on a relaxed atom.", "r²SCAN": 0.357, "PBEsol": 0.366, "LAK": 0.346}, {"member": "Σ13 (431)[-111] symmetric tilt boundary, at 27.8°", "note": "In the transmission's longer slab r²SCAN leaves a force of 0.10 eV/Å on a relaxed atom.", "r²SCAN": 0.42, "PBEsol": 0.421, "LAK": 0.418}, {"member": "Σ39 (752)[-111] symmetric tilt boundary, at 32.2°", "note": "In the transmission's longer slab r²SCAN leaves a force of 0.11 eV/Å on a relaxed atom.", "r²SCAN": 0.443, "PBEsol": 0.446, "LAK": 0.437}, {"member": "Σ7 (321)[-111] symmetric tilt boundary, at 38.2°", "r²SCAN": 0.504, "PBEsol": 0.508, "LAK": 0.495}, {"member": "Σ49 (853)[-111] symmetric tilt boundary, at 43.6°", "r²SCAN": 0.469, "PBEsol": 0.476, "LAK": 0.457}, {"member": "Σ19 (532)[-111] symmetric tilt boundary, at 46.8°", "r²SCAN": 0.437, "PBEsol": 0.445, "LAK": 0.425}, {"member": "Σ37 (743)[-111] symmetric tilt boundary, at 50.6°", "r²SCAN": 0.407, "PBEsol": 0.415, "LAK": 0.394}, {"member": "Σ61 (954)[-111] symmetric tilt boundary, at 52.7°", "note": "In the transmission's longer slab r²SCAN leaves a force of 0.11 eV/Å on a relaxed atom.", "r²SCAN": 0.398, "PBEsol": 0.408, "LAK": 0.385}, {"member": "Σ3 (112)[1-10] symmetric tilt boundary, at 60°", "r²SCAN": 0.368, "PBEsol": 0.386, "LAK": 0.348}], "agreement": {"margin": 0.02, "all methods": {"on_each_member's_sign": {"agree": 13, "disagree": 0}, "on_each_pair's_order": {"agree": 70, "disagree": 0, "too_close_to_tell": 8}}, "PBEsol against r²SCAN": {"on_each_member's_sign": {"agree": 13, "disagree": 0}, "on_each_pair's_order": {"agree": 72, "disagree": 0, "too_close_to_tell": 6}, "mean_difference": 0.00692, "mean_absolute_difference_as_percent_of_the_mean_size": 1.8, "mean_absolute_difference_in_changes_between_members_as_percent_of_their_mean_size": 5.0}, "LAK against r²SCAN": {"on_each_member's_sign": {"agree": 13, "disagree": 0}, "on_each_pair's_order": {"agree": 71, "disagree": 0, "too_close_to_tell": 7}, "mean_difference": -0.01, "mean_absolute_difference_as_percent_of_the_mean_size": 2.6, "mean_absolute_difference_in_changes_between_members_as_percent_of_their_mean_size": 5.4}}}]}